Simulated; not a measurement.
{"formula": "CaGe(PO4)2", "space_group": "C2/c", "property": "electronic permittivity and Born charges", "method": {"name": "HSE06 perturbation theory, with the ions held, on the structure from r²SCAN", "program": "dft", "known_error": "In our tests of HSE06 on 19 crystals without moments, the electronic permittivity was typically 2% from the measured one, and at worst 35% too low."}, "notes": ["The indices and the reflectance, at normal incidence, hold well below the gap and above the vibrations, and the polarisability is by Clausius and Mossotti's relation. A single permittivity is a mean over directions, and the single index and the reflectance follow from the mean electronic permittivity. The principal indices are listed lowest first, and the birefringence is their spread.", "Tensors have x along a and y in the plane of a and b, and a Born tensor is that of the atom at its site's listed position, with a row for each direction of the field. An element's sites are numbered in the structure's order.", "The structure's stability wasn't tested in HSE06.", "The remaining notes are on the crystal's structure and ground state.", "The gap in r²SCAN is typically 20 to 30% too narrow, by our tests."], "values": {"electronic_permittivity": 2.77, "refractive_index": 1.67, "principal_refractive_indices": [1.654, 1.668, 1.674], "birefringence": 0.021, "reflectance_below_the_gap": 0.062, "electronic_polarisability_Å3_per_formula_unit": 12.3, "electronic_permittivity_tensor": [[2.74, 0, 0.02], [0, 2.8, 0], [0.02, 0, 2.78]], "born_charges_e": [{"site": "Ca", "mean": 2.52, "tensor": [[2.71, 0, 0.3], [0, 2.31, 0], [0.04, 0, 2.52]]}, {"site": "Ge", "mean": 4.27, "tensor": [[3.89, -0.02, -0.75], [0.02, 4.56, 0.18], [0.29, -0.22, 4.35]]}, {"site": "P", "mean": 3.63, "tensor": [[3.5, -0.1, 0.28], [-0.04, 3.91, 0.03], [-0.49, -0.14, 3.49]]}, {"site": "O1", "mean": -1.62, "tensor": [[-1.6, 0.23, -0.42], [0.17, -1.28, 0.08], [-0.28, 0.13, -1.98]]}, {"site": "O2", "mean": -1.84, "tensor": [[-1.41, 0.06, -0.13], [0.08, -2.53, -0.77], [-0.16, -0.75, -1.58]]}, {"site": "O3", "mean": -1.84, "tensor": [[-1.39, -0.03, -0.16], [-0.03, -2.38, -0.85], [-0.17, -0.83, -1.75]]}, {"site": "O4", "mean": -1.73, "tensor": [[-2.4, 0.02, 0.66], [0.02, -1.15, -0.01], [0.93, 0.05, -1.62]]}]}, "structure": {"cell": {"a": 15.698, "b": 5.082, "c": 7.781, "beta": 116.88}, "sites": [["Ca", "4e", 0, 0.6701, 0.25], ["Ge", "4c", 0.25, 0.25, 0], ["P", "8f", 0.1423, 0.2364, 0.256], ["O", "8f", 0.0444, 0.2777, 0.0925], ["O", "8f", 0.1432, 0.0296, 0.8577], ["O", "8f", 0.1611, 0.4659, 0.4027], ["O", "8f", 0.2258, 0.2289, 0.2067]], "relaxed_in": "r²SCAN", "starting_structure": "a measured one from the Crystallography Open Database"}, "ground_state": {"method": "r²SCAN", "program": "dft", "energy_above_hull_meV_per_atom": 0, "magnetic_order": "none"}, "run_times": {"this_property": ["HSE06 single point (24 atoms, 9 k-points): 16 s on 16 vCPUs (AMD EPYC).", "HSE06 DFPT permittivity and Born charges with their ground state (24 atoms, 9 k-points): 4.1 min on 16 vCPUs (AMD EPYC).", "Together these used 70 vCPU-minutes."]}}